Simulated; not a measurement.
{"formula": "Rb3Co2PaO6", "space_group": "C2/m", "property": "Bader charges", "method": {"name": "r²SCAN+U (U = 2.3 eV on Co), with Bader's analysis of the density", "program": "our DFT code", "known_error": "In our tests on over 100 crystals, our DFT code's and VASP's mean charges of an element differed by 0.01 e in the median, and by about 0.3 e at most, in perchlorates, where our DFT code's match a calculation with all the electrons."}, "notes": ["A Bader charge is not an oxidation state: in a salt it's usually smaller, and in an alloy it also counts how the atoms share the space.", "Our own script averages the atoms' charges, and gives any maximum of the density on a bond between two like atoms of a non-metal or metalloid to those atoms.", "The values leave out spin–orbit coupling.", "The remaining notes are on the crystal's structure and ground state.", "Few compounds of Pa have been made, so a missing competing phase is likelier than usual.", "In our tests on oxides, the gap in r²SCAN with a U missed measured ones by 0.5 eV on average, and was about as often too wide as too narrow.", "r²SCAN+U can choose the wrong magnetic order, or give one to a crystal that really has none."], "caution": "The crystal's structure or ground state is in some doubt; see the notes after the results.", "structure": {"cell": {"a": 5.702, "b": 9.924, "c": 6.705, "beta": 106.24}, "sites": [["Rb", "2a", 0, 0, 0], ["Rb", "4g", 0, 0.3266, 0], ["Co", "4h", 0, 0.1668, 0.5], ["Pa", "2d", 0, 0.5, 0.5], ["O", "4i", 0.2278, 0, 0.6762], ["O", "8j", 0.225, 0.3343, 0.6733]], "relaxed_in": "r²SCAN+U (U = 2.3 eV on Co)", "starting_structure": "a calculated one from the Alexandria database"}, "values": {"mean_charges_e": {"Rb": 0.82, "Co": 1.35, "Pa": 2.85, "O": -1.33}, "mean_basin_volumes_Å3": {"Rb": 20.8, "Co": 10.3, "Pa": 15.7, "O": 13.9}}, "ground_state": {"method": "r²SCAN+U", "program": "our DFT code", "energy_above_hull_meV_per_atom": 101, "magnetic_order": "ferromagnetic", "kind_of_order_is_decided_in_this_method": false}, "notes_on_the_results": {"notes": ["The remaining notes are on the crystal's structure and ground state.", "The magnetic order is undecided, since the lowest states are too close to rank with confidence."]}, "run_times": {"this_property": ["Our DFT code, r²SCAN+U single point with Bader charges (12 atoms, 240 k-points, spin-polarised): 25 s on 16 vCPUs (Intel Xeon)."]}}